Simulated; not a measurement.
{"material": "GaN with Sc on 50% of the cation sites, stress-free", "series": ["GaN with n Sc on cation sites, in a cell of 48 formula units, stress-free: the number n changes", "GaN with 24 X on cation sites, in a cell of 48 formula units, stress-free: the element X changes", "GaN with 24 Sc on cation sites, in a cell of 48 formula units, stress-free: the dopants' arrangement changes"], "method": "Plane-wave PAW DFT in our DFT code, with static nuclei, in a neutral periodic cell of 48 formula units, Ga24Sc24N48. Structures were searched with the learned potential PET-MAD, which also proposed the steps, and relaxed on r²SCAN+rVV10's forces at the k-point (¼, ¼, ¼). Values in r²SCAN, PBEsol and LDA are each relaxed again in that functional, on its own lattice, and HSE06's are single points on the r²SCAN+rVV10 structures. Energies, gaps and charges are taken on four k-points that include Γ, after a search for lower electronic states, which also tries spin in the main method, and in the others if the gap is narrow. A gap is between the last filled and the first empty level there, a defect's included. The smooth cutoff is centred at 570 eV, or 510 eV in HSE06. The cell's size and c/a are free, and it keeps its hexagonal or cubic shape. The cations are in one fixed quasi-random arrangement. Coordinations are Hoppe's effective ones, with their weighted bond lengths. The layered structure is the wurtzite's own cell, relaxed with each column's mean buckling held at zero, so it needn't be a minimum. Rock salt and zinc blende have a quasi-random arrangement of their own. Two cells' levels are lined up by the mean electrostatic potential at their N atoms. There is no vibrational, surface or interface energy.", "known_errors": ["The checks against measurements give mean differences, for r²SCAN+rVV10 unless another method is named. Our marks were set beforehand. A value's is in brackets, and changes between compositions or stresses have to be within 50% of their size, with 80% going the right way.", "The lattice constant a, against AlScN and GaScN films: 0.8% off on 13 values (mark 1%); the changes are 31% off; 9 of 9 go the right way. This met our marks.", "The ratio c/a, against AlScN, AlBN, GaScN and ZnMgO films: 0.9% off on 20 values (mark 1.5%); the changes are 33% off; 12 of 12 go the right way. This met our marks.", "The HSE06 gap, against AlScN, AlBN, AlYN and ZnMgO films: 12% off on 13 values (mark 10%); the changes are 39% off; 7 of 8 go the right way. This missed our marks.", "The dopant's share past which rock salt is lower than wurtzite, against where it first appears in films: 33% off on 4 values (mark 25%). This missed our marks. It's 49% against 35 to 40% in AlScN, 37% against 58% in ZnMgO, and 19% against 30% in AlCrN.", "Other dopants weren't checked, nor the effects of vacancies or strain.", "VASP's r²SCAN+rVV10 differs by 1% on 7 energies (of 339 meV per formula unit on average).", "In undoped crystals, on 33 energies (of 350 meV per formula unit on average), the differences from the RPA are 3% for r²SCAN+rVV10, 5% for r²SCAN, 9% for PBEsol, 6% for LDA and 4% for HSE06.", "A doped cell's stress-free phases are searched twice, the second time harder. So a lower form may remain.", "Another quasi-random arrangement of the dopants changed 36 energies between phases by 5% on average, and 27 meV per formula unit at most."], "energy_over_the_wurtzite_phase_meV_per_formula_unit": {"layered hexagonal (held flat)": {"r²SCAN+rVV10": 78.7, "r²SCAN": 90.6, "PBEsol": 64.3, "LDA": 57.6, "HSE06": 87.9, "methods_agree_on_the_sign": "yes"}, "rock salt": {"r²SCAN+rVV10": 135.0, "r²SCAN": 190.6, "PBEsol": 119.5, "LDA": 99.2, "HSE06": 192.6, "methods_agree_on_the_sign": "yes"}, "zinc blende": {"r²SCAN+rVV10": 98.7, "r²SCAN": 96.1, "PBEsol": 92.6, "LDA": 96.7, "HSE06": 100.0, "methods_agree_on_the_sign": "yes"}}, "lowest_of_these": {"r²SCAN+rVV10": "wurtzite", "r²SCAN": "wurtzite", "PBEsol": "wurtzite", "LDA": "wurtzite", "HSE06": "wurtzite"}, "changes": {"from": "GaN, stress-free", "the layered hexagonal (held flat) phase's energy over the wurtzite phase's, in meV per formula unit": {"r²SCAN+rVV10": -411.5, "r²SCAN": -404.8, "PBEsol": -403.8, "LDA": -429.4, "HSE06": -401.8, "methods_agree_on_the_sign": "yes"}, "the rock salt phase's energy over the wurtzite phase's, in meV per formula unit": {"r²SCAN+rVV10": -756.3, "r²SCAN": -756.5, "PBEsol": -741.0, "LDA": -781.4, "HSE06": -762.5, "methods_agree_on_the_sign": "yes"}, "the zinc blende phase's energy over the wurtzite phase's, in meV per formula unit": {"r²SCAN+rVV10": 85.0, "r²SCAN": 82.1, "PBEsol": 81.0, "LDA": 85.9, "HSE06": 81.1, "methods_agree_on_the_sign": "yes"}, "the wurtzite phase's gap, in eV": {"r²SCAN+rVV10": 0.7, "r²SCAN": 0.75, "PBEsol": 0.74, "LDA": 0.61, "HSE06": 0.59, "methods_agree_on_the_sign": "yes"}, "the wurtzite phase's last filled and first empty levels, in eV": {"HSE06": [-0.76, -0.17]}}, "phases": {"wurtzite": {"search": "PET-MAD relaxed 51 starts, of which 51 kept this phase, and r²SCAN+rVV10 refined 2.", "r²SCAN+rVV10": {"a_A": 3.383, "c_A": 5.098, "c_over_a": 1.507, "mean_u": 0.3997, "least_and_most_buckling_of_a_column_A": [0.4, 0.6], "volume_per_cation_site_A3": 25.26, "by_element": {"Ga": {"coordination": 4.0, "bond_A": 1.966, "bader_charge_e": 1.64}, "Sc": {"coordination": 4.0, "bond_A": 2.087, "bader_charge_e": 1.89}, "N": {"coordination": 3.9, "bond_A": 2.018, "bader_charge_e": -1.76}}}, "r²SCAN": {"a_A": 3.383, "c_A": 5.136}, "PBEsol": {"a_A": 3.38, "c_A": 5.091}, "LDA": {"a_A": 3.358, "c_A": 5.008}, "gap_eV": {"r²SCAN+rVV10": 3.07, "r²SCAN": 3.11, "PBEsol": 2.63, "LDA": 2.74, "HSE06": 3.85}}, "layered hexagonal (held flat)": {"r²SCAN+rVV10": {"a_A": 3.521, "c_A": 4.503, "c_over_a": 1.279, "mean_u": 0.5, "least_and_most_buckling_of_a_column_A": [0.0, 0.0], "volume_per_cation_site_A3": 24.17, "by_element": {"Ga": {"coordination": 4.2, "bond_A": 2.022, "bader_charge_e": 1.66}, "Sc": {"coordination": 4.8, "bond_A": 2.137, "bader_charge_e": 1.89}, "N": {"coordination": 4.5, "bond_A": 2.077, "bader_charge_e": -1.78}}}, "r²SCAN": {"a_A": 3.526, "c_A": 4.518}, "PBEsol": {"a_A": 3.52, "c_A": 4.488}, "LDA": {"a_A": 3.491, "c_A": 4.442}, "gap_eV": {"r²SCAN+rVV10": 1.76, "r²SCAN": 1.77, "PBEsol": 1.36, "LDA": 1.31, "HSE06": 2.55}, "last_filled_and_first_empty_levels'_shifts_from_the_wurtzite_phase_eV": {"HSE06": [0.88, -0.43]}}, "rock salt": {"search": "PET-MAD relaxed 51 starts, of which 51 kept this phase, and r²SCAN+rVV10 refined 2.", "r²SCAN+rVV10": {"a_A": 4.363, "volume_per_cation_site_A3": 20.76, "by_element": {"Ga": {"coordination": 5.9, "bond_A": 2.153, "bader_charge_e": 1.68}, "Sc": {"coordination": 6.0, "bond_A": 2.204, "bader_charge_e": 1.91}, "N": {"coordination": 5.9, "bond_A": 2.177, "bader_charge_e": -1.79}}}, "r²SCAN": {"a_A": 4.372}, "PBEsol": {"a_A": 4.358}, "LDA": {"a_A": 4.319}, "gap_eV": {"r²SCAN+rVV10": 1.73, "r²SCAN": 1.75, "PBEsol": 1.29, "LDA": 1.24, "HSE06": 2.51}, "last_filled_and_first_empty_levels'_shifts_from_the_wurtzite_phase_eV": {"HSE06": [0.67, -0.67]}}, "zinc blende": {"search": "PET-MAD relaxed 51 starts, of which 51 kept this phase, and r²SCAN+rVV10 refined 2.", "r²SCAN+rVV10": {"a_A": 4.677, "volume_per_cation_site_A3": 25.58, "by_element": {"Ga": {"coordination": 4.0, "bond_A": 1.972, "bader_charge_e": 1.6}, "Sc": {"coordination": 4.0, "bond_A": 2.081, "bader_charge_e": 1.87}, "N": {"coordination": 3.9, "bond_A": 2.019, "bader_charge_e": -1.74}}}, "r²SCAN": {"a_A": 4.687}, "PBEsol": {"a_A": 4.672}, "LDA": {"a_A": 4.63}, "gap_eV": {"r²SCAN+rVV10": 3.13, "r²SCAN": 3.15, "PBEsol": 2.71, "LDA": 2.72, "HSE06": 3.92}, "last_filled_and_first_empty_levels'_shifts_from_the_wurtzite_phase_eV": {"HSE06": [-0.29, -0.23]}}}, "r²SCAN+rVV10_structure_of_the_wurtzite_phase": {"cell_A": [[10.149, 0.0, 0.0], [0.0, 11.719, 0.0], [0.0, 0.0, 10.196]], "fractional_positions": {"Ga": "0.9946 0.0040 0.0019; 0.1668 0.2428 0.0015; 0.9978 0.0086 0.5041; 0.1538 0.2545 0.5056; 0.9953 0.1740 0.7565; 0.1604 0.4118 0.7566; 0.9933 0.6634 0.2567; 0.9920 0.4934 0.5097; 0.9959 0.6606 0.7488; 0.3372 0.1750 0.2623; 0.5024 0.4119 0.2609; 0.5110 0.2503 0.5086; 0.5106 0.9198 0.2554; 0.5036 0.9215 0.7509; 0.8339 0.2505 0.0015; 0.6709 0.0049 0.5074; 0.8331 0.2501 0.5089; 0.6727 0.1683 0.7560; 0.8308 0.4142 0.7546; 0.6649 0.4938 0.0028; 0.8322 0.9122 0.2614; 0.6777 0.4991 0.5051; 0.8320 0.7410 0.5053; 0.6760 0.6618 0.7589", "Sc": "0.9971 0.1646 0.2459; 0.1603 0.4124 0.2421; 0.9948 0.4961 0.9872; 0.1610 0.7500 0.0020; 0.1596 0.9209 0.2446; 0.1538 0.7506 0.4933; 0.1646 0.9222 0.7500; 0.3367 0.0078 0.0074; 0.4997 0.2535 0.9928; 0.3380 0.0042 0.4830; 0.3306 0.1688 0.7335; 0.5067 0.4194 0.7373; 0.3361 0.4953 0.0003; 0.5016 0.7513 0.9860; 0.3361 0.6683 0.2543; 0.3278 0.4911 0.4920; 0.5125 0.7525 0.5065; 0.3276 0.6650 0.7405; 0.6766 0.9995 0.9929; 0.6654 0.1640 0.2492; 0.8288 0.4181 0.2498; 0.8399 0.7525 0.9949; 0.6681 0.6665 0.2417; 0.8377 0.9180 0.7311", "N": "0.9829 0.9958 0.1940; 0.1754 0.2388 0.1935; 0.9944 0.1692 0.4499; 0.1475 0.4123 0.4457; 0.0025 0.0179 0.6941; 0.1505 0.2559 0.6958; 0.9981 0.1684 0.9509; 0.1661 0.4033 0.9524; 0.9945 0.5080 0.1896; 0.1571 0.7454 0.2131; 0.9858 0.6538 0.4493; 0.1545 0.9251 0.4494; 0.9973 0.4952 0.7060; 0.1514 0.7495 0.6996; 0.0008 0.6642 0.9379; 0.1615 0.9257 0.9624; 0.3455 0.0085 0.2205; 0.4934 0.2539 0.2006; 0.3329 0.1852 0.4603; 0.5155 0.4126 0.4583; 0.3416 0.9940 0.6911; 0.5133 0.2460 0.7016; 0.3261 0.1715 0.9369; 0.5074 0.4215 0.9387; 0.3403 0.4941 0.2138; 0.4994 0.7613 0.1966; 0.3356 0.6684 0.4637; 0.5181 0.9223 0.4474; 0.3201 0.4911 0.6983; 0.5136 0.7516 0.7142; 0.3289 0.6648 0.9487; 0.5016 0.9229 0.9415; 0.6737 0.9906 0.1987; 0.8314 0.2515 0.1916; 0.6715 0.1667 0.4540; 0.8334 0.4111 0.4550; 0.6623 0.0074 0.7008; 0.8320 0.2519 0.7009; 0.6759 0.1710 0.9494; 0.8212 0.4090 0.9464; 0.6534 0.4939 0.1938; 0.8421 0.7542 0.2004; 0.6757 0.6589 0.4462; 0.8351 0.9147 0.4605; 0.6815 0.5054 0.6954; 0.8345 0.7391 0.6982; 0.6733 0.6551 0.9535; 0.8467 0.9205 0.9325"}}, "run_times": ["one phase's search with PET-MAD, and its r²SCAN+rVV10 relaxations in our DFT code, 3 runs (96 atoms): 131 to 161 s each on 4 vCPUs (AMD EPYC).", "one phase's search with PET-MAD, and its r²SCAN+rVV10 relaxations in our DFT code, 3 runs (96 atoms): 159 to 198 s each on 8 vCPUs (AMD EPYC).", "one route's r²SCAN+rVV10 relaxations and elastic bands in our DFT code, with starts and steps from PET-MAD (96 atoms): 809 s on 4 vCPUs (AMD EPYC).", "r²SCAN+rVV10 single points in our DFT code, with a search for lower electronic states and Bader charges (96 atoms): 750 s on 16 vCPUs (Intel Xeon).", "the phases, bands and saddle relaxed again in r²SCAN, in our DFT code, with steps from PET-MAD (96 atoms): 664 s on 8 vCPUs (AMD EPYC).", "r²SCAN single points in our DFT code, with a search for lower electronic states (96 atoms): 180 s on 16 vCPUs (AMD EPYC).", "the phases, bands and saddle relaxed again in PBEsol, in our DFT code, with steps from PET-MAD (96 atoms): 481 s on 8 vCPUs (AMD EPYC).", "PBEsol single points in our DFT code, with a search for lower electronic states (96 atoms): 50 s on 16 vCPUs (AMD EPYC).", "the phases, bands and saddle relaxed again in LDA, in our DFT code, with steps from PET-MAD (96 atoms): 781 s on 8 vCPUs (AMD EPYC).", "LDA single points in our DFT code, with a search for lower electronic states (96 atoms): 43 s on 16 vCPUs (AMD EPYC).", "HSE06 single points in our DFT code, with a search for lower electronic states (96 atoms): 50 s on one H100."]}